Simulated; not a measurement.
{"formula": "CaV2O6", "space_group": "C2/m", "property": "relaxed structure and ground state", "method": {"name": "r²SCAN+D4", "program": "dft", "in_general": "The crystal is relaxed with density functional theory in a plane-wave PAW code, using r²SCAN+D4, with spin. That is r²SCAN, a meta-GGA functional, with the D4 correction for dispersion forces. DFT starts from a learned potential's guess (PET-MAD or PET-OMat) where that lies near the starting structure, and from the starting structure too where the guess goes far. A few collinear magnetic orders are tried wherever a moment survives, and the relaxation keeps the starting symmetry unless such an order lowers it. All this is at 0 K, for perfectly ordered crystals, without zero-point energy, spin–orbit coupling or a Hubbard U. D4 adds an attraction between pairs of atoms, whose strength goes by their elements, their numbers of neighbours and their estimated charges, and a term for triples. For many elements the pairs' strength can change abruptly with the number of neighbours, which put steps of up to 40 meV per atom in the energies of their measured crystals as we scaled the cells. Such steps turned up with Be, Na, Mg, K, Ca, Cr, Mn, Fe, Co, Ni, Rb, Sr, Tc, Ru, Pd, In, Sn, Cs, Ba, Eu, Re, Os, Tl and Pb, though seldom with some of them. Smaller ones, of up to about 7 meV per atom, also turned up with some of the other elements, most often Mo and W."}, "notes": ["The dispersion term of r²SCAN+D4 can change abruptly with an atom's number of neighbours. As we scaled measured crystals' cells, this put steps of up to 25 meV per atom in the energies of some with Ca. We didn't check this crystal or its elements' references for such a step. One could make its cell and energy wrong."], "caution": "Some of these results are doubtful; see the notes after them.", "structure": {"cell": {"a": 10.168, "b": 3.638, "c": 7.181, "beta": 103.11}, "sites": [["Ca", "2a", 0, 0, 0], ["V", "4i", 0.2365, 0, 0.6696], ["O", "4i", 0.0926, 0, 0.7314], ["O", "4i", 0.2483, 0, 0.3984], ["O", "4i", 0.3615, 0, 0.8678]], "relaxed_in": "r²SCAN+D4", "starting_structure": "a calculated one from the Materials Project", "before_relaxation": {"space_group": "C2/m", "cell": {"a": 10.053, "b": 3.643, "c": 7.138, "beta": 104.05}, "sites": [["Ca", "2a", 0, 0, 0], ["V", "4i", 0.2327, 0, 0.6695], ["O", "4i", 0.0832, 0, 0.723], ["O", "4i", 0.2498, 0, 0.3978], ["O", "4i", 0.3567, 0, 0.8769]]}}, "values": {"volume_Å3_per_atom": 14.37, "density_g_per_cm3": 3.05, "formation_energy_eV_per_atom": -2.85, "band_gap_eV": 3.2, "least_direct_gap_eV": 3.24, "magnetic_order": "none"}, "notes_on_the_results": {"notes": ["Relaxed CaV₂O₆: space group C2/m, 9 atoms in the primitive cell, 14.37 Å³ per atom, 3.05 g/cm³", "Neighbours: Ca has 6 O (2 at 2.33 and 4 at 2.36 Å) [CaO₆ octahedron, angles 79 to 101°]. V has 5 O (2 at 1.62 to 1.68 and 3 at 1.90 to 1.98 Å, the nearest two 109° apart). O1 has 1 V at 1.62 Å and 1 Ca at 2.33 Å. O2 has 3 V (2 at 1.90 and 1 at 1.98 Å). O3 has 1 V at 1.68 Å and 2 Ca at 2.36 Å. The shortest V–V distance is 3.10 Å, Ca–V 3.64 Å and Ca–Ca 3.64 Å.", "DFT ends in this structure from a learned potential's guess. From the starting structure it ends in a similar one, which isn't clearly lower.", "Formation energy: −2.850 eV per atom, from fcc Ca (space group Fm-3m), bcc V (space group Im-3m) and O₂ molecules.", "Magnetism: no moments survive from a start with parallel spins.", "Band gap (r²SCAN+D4): 3.20 eV, indirect, from the zone-boundary point k = (1, 0, 0) to the zone-boundary point k = (0.5, 0.5, 0). The least direct gap is 3.24 eV, at the zone-boundary point k = (1, 0, 0). Here k is in the reciprocal axes of the conventional cell."]}, "run_times": {"this_calculation": ["r²SCAN+D4 single point, 4 runs (9 atoms): from 7 s to 21 s (both of those: 300 k-points) on 4 vCPUs, summing to 59 s.", "r²SCAN+D4 relaxation, 3 runs (9 atoms): from 5 s (60 k-points, 6 steps) to 18 s (100 k-points, 7 steps) on 4 vCPUs, summing to 32 s.", "r²SCAN+D4 single point with band energies, 2 runs (9 atoms, 80 k-points): 14 s (bands at 38 k-points) and 24 s (bands at 157 k-points) on 4 vCPUs (Intel Xeon).", "Together these used 8.6 vCPU-minutes."]}}